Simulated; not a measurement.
{"formula": "SrTi4O8", "space_group": "C2/m", "property": "magnetic ground state among collinear orders", "method": {"name": "r²SCAN+U (U = 1.4 eV on Ti)", "program": "dft", "known_error": "On oxides and halides with a U in our tests, it told rightly whether a magnet has a net moment or is an antiferromagnet in 158 of 184, missed measured ordered moments by 0.3 μB on average, and gave an order to 10 of 11 that really have none. Its competing phases and elements may have used any of our builds. Put on one zero, their energies agreed within 0.13 meV per atom in nine of ten, but about one magnetic run in fifty ended in another state."}, "notes": ["The moments are spins alone, and a site's is that within a sphere whose radius is about 0.4 of its atom's shortest bond.", "A label such as Ti2 counts that element's sites, in the structure's order.", "A U can give moments to a compound with one d electron that really has none, as it does the metal SrVO₃, and VO₂, whose ions really pair.", "With a U, an order of the d orbitals can distort a crystal far more than it really does."], "caution": "Some of these results are doubtful; see the notes after them.", "values": {"magnetic_order": "antiferromagnetic", "kind_of_order_is_decided_in_this_method": false, "net_moment_μB_per_formula_unit": 0.0, "site_moments_μB": {"Ti2": [0.67, -0.67], "Ti1": [0.59, -0.59]}, "list_of_orders": [{"order": "spins opposed in none of the Ti–Ti pairs at 2.99 Å, none at 5.18 Å and all at 6.17 Å", "energy_meV_per_magnetic_atom": -0.7}, {"order": "parallel spins", "energy_meV_per_magnetic_atom": 0}, {"order": "spins opposed in 1/3 of the Ti–Ti pairs at 2.99 Å, 2/3 at 5.18 Å and 5/6 at 6.17 Å", "energy_meV_per_magnetic_atom": 50}, {"order": "spins opposed in 1/3 of the Ti–Ti pairs at 2.99 Å, 2/3 at 5.18 Å and 1/3 at 6.17 Å", "energy_meV_per_magnetic_atom": 50}]}, "structure": {"cell": {"a": 10.42, "b": 5.98, "c": 6.841, "beta": 119.35}, "sites": [["Sr", "2a", 0, 0, 0], ["Ti", "2c", 0, 0, 0.5], ["Ti", "2d", 0, 0.5, 0.5], ["Ti", "4f", 0.25, 0.25, 0.5], ["O", "4i", 0.2201, 0, 0.6626], ["O", "4i", 0.2681, 0, 0.3236], ["O", "8j", 0.0346, 0.2509, 0.3248]], "relaxed_in": "r²SCAN+U (U = 1.4 eV on Ti)", "starting_structure": "a calculated one from the Alexandria database"}, "ground_state": {"method": "r²SCAN+U", "program": "dft", "energy_above_hull_meV_per_atom": 89}, "notes_on_the_results": {"notes": ["By their coarse meshes of k-points, the list's energies can be several meV off.", "The crystal's relaxation began in space group R-3m with 13 atoms in the primitive cell, and didn't keep that symmetry.", "The magnetic order is undecided, since the states that were compared may fill their orbitals differently. The values are for the one that ends lowest. Spins are parallel out to 2.99 Å, and opposed in all of the Ti1–Ti2 pairs at 5.21 Å and in none of the Ti1–Ti1 pairs at 5.98 Å. The spins form alternating (100) layers, 4.5 Å apart.", "This is the lowest state found from 12 collinear starts. The list's distances and energies, per magnetic atom, are from rougher runs with fewer k-points, on the structure relaxed from parallel spins. The order that ends lowest has none at 2.99 Å, all at 5.18 Å and all at 6.17 Å opposed. With the two compared states relaxed and with the full k-points, this state lies 28 meV per magnetic atom below parallel spins. The order that is lowest in the list ends 27 meV per magnetic atom above this one. The list leaves out further states, from +91 up. The atoms that count as magnetic here are half of the Ti.", "This order ends lower than any in the list, after a relaxation that strains the crystal by up to 1.6% and shifts atoms by up to 0.10 Å.", "This order drops a symmetry axis through the Ti ions, whose partly filled d level can then take a filling of its orbitals that parallel spins may have missed. So its difference from parallel spins may not be a coupling of the spins, and the order is in doubt.", "The electrons with a U may settle in several states, and this is the lowest that a search found in this cell. The orbitals with a U have less symmetry than the starting structure, and the atoms were free to follow."]}}